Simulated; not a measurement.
{"formula": "Rb3Ag3P2", "space_group": "R-3m", "property": "phonon spectrum", "method": {"name": "harmonic phonons by finite displacements in r²SCAN+rVV10", "program": "The DFT code for the forces and phonopy 4.13 for the interpolation, with our own scripts for the force constants and sums", "known_error": "In our tests of r²SCAN on insulators without moments, the highest optical frequency at Γ, without any longitudinal shift, was typically 1.3% from the measured one (91 crystals) and the entropy at 298 K 1.2% (62), with nine in ten within about 6 and 4%, but one soft polar mode was 30% too low."}, "notes": ["The force constants are from frozen waves at 4 distinct wavevectors, on a superlattice that is at least 12 Å across.", "The LO–TO splitting is from Born charges and ε∞ found by perturbation theory with r²SCAN.", "The optical frequencies at Γ are without the shift of the longitudinal modes.", "The sums over the modes are given whether or not the crystal survives to each temperature, and leave out anharmonicity and thermal expansion.", "An instability between the calculated wavevectors could be missed, as could a weak one to a uniform strain.", "The Debye temperature is that of a Debye spectrum with the same mean frequency, and can lie far from the usual one, which rests on the sound waves.", "The dispersion's lines are in the reciprocal axes of the conventional cell, and run from Γ up to the wave that doubles the primitive cell. A point with * is interpolated, which is least sure for the lowest branches, and can make a real mode imaginary. At ζ = 0 the longitudinal modes have their shift for that direction.", "Wavevectors q are in the reciprocal axes of the conventional cell.", "The remaining notes are on the crystal's structure and ground state.", "The gap in r²SCAN+rVV10 is typically 20 to 30% too narrow, by our tests."], "structure": {"cell": {"a": 6.054, "c": 21.081}, "sites": [["Rb", "3a", 0, 0, 0], ["Rb", "6c", 0, 0, 0.4072], ["Ag", "9d", 0.5, 0, 0.5], ["P", "6c", 0, 0, 0.2481]], "relaxed_in": "r²SCAN+rVV10", "starting_structure": "a calculated one, made by putting other elements into a structure from the Materials Project or the Crystallography Open Database and relaxing it with the learned potential PET-OMat"}, "values": {"has_imaginary_modes": false, "highest_frequency_cm-1": 332, "optical_frequencies_at_gamma_cm-1": [54, 54, 57, 69, 69, 77, 81, 81, 86, 94, 96, 96, 102, 102, 111, 224, 224, 259, 259, 304, 313], "highest_longitudinal_frequency_at_gamma_cm-1": 332, "frequencies_at_zone_boundary_cm-1": {"q = (0, 0, 3/2)": [29, 29, 46, 46, 60, 64, 69, 69, 77, 82, 82, 82, 90, 95, 95, 102, 102, 114, 222, 222, 261, 261, 308, 329], "q = (1/2, 0, 1/2)": [35, 43, 46, 53, 59, 63, 63, 71, 72, 78, 84, 85, 87, 93, 94, 95, 96, 111, 230, 248, 251, 255, 305, 314], "q = (0, 1/2, 1)": [40, 43, 44, 44, 48, 65, 69, 70, 72, 73, 81, 82, 87, 92, 98, 100, 101, 104, 231, 247, 249, 253, 305, 310]}, "dispersion_cm-1": {"(ζ, 0, 0)": {"ζ = 0": [0, 0, 0, 54, 57, 61, 69, 69, 77, 81, 81, 86, 94, 96, 99, 102, 102, 111, 224, 224, 259, 275, 304, 313], "ζ = 3/8*": [33, 39, 41, 46, 59, 64, 66, 68, 74, 77, 82, 86, 87, 92, 94, 97, 103, 108, 230, 239, 255, 259, 306, 312], "ζ = 3/4*": [31, 35, 46, 48, 54, 59, 66, 66, 76, 81, 82, 84, 91, 94, 95, 99, 101, 111, 225, 233, 258, 262, 303, 320], "ζ = 9/8*": [19, 31, 44, 50, 53, 63, 68, 68, 77, 80, 81, 86, 92, 94, 96, 101, 102, 114, 224, 226, 259, 262, 305, 326], "ζ = 3/2": [40, 43, 44, 44, 48, 65, 69, 70, 72, 73, 81, 82, 87, 92, 98, 100, 101, 104, 231, 247, 249, 253, 305, 310]}, "(ζ, ζ, 0)": {"ζ = 0": [0, 0, 0, 54, 57, 61, 69, 69, 77, 81, 81, 86, 94, 96, 99, 102, 102, 111, 224, 224, 259, 275, 304, 313], "ζ = 1/6*": [18, 37, 45, 50, 54, 58, 66, 68, 75, 79, 81, 90, 91, 92, 93, 98, 106, 108, 229, 233, 256, 265, 306, 312], "ζ = 1/4*": [27, 44, 47, 52, 59, 65, 65, 66, 72, 77, 81, 84, 89, 92, 93, 96, 104, 107, 234, 240, 254, 256, 307, 311], "ζ = 1/3*": [35, 42, 45, 58, 59, 63, 64, 67, 71, 75, 78, 86, 89, 93, 94, 95, 101, 106, 237, 245, 248, 253, 308, 308], "ζ = 1/2": [40, 43, 44, 44, 48, 65, 69, 70, 72, 73, 81, 82, 87, 92, 98, 100, 101, 104, 231, 247, 249, 253, 305, 310]}, "(0, 0, ζ)": {"ζ = 0": [0, 0, 0, 54, 54, 63, 69, 69, 77, 81, 81, 94, 94, 96, 96, 102, 102, 122, 224, 224, 259, 259, 304, 332], "ζ = 3/8*": [10, 10, 20, 53, 53, 63, 69, 69, 77, 81, 81, 92, 94, 95, 95, 102, 102, 121, 223, 223, 259, 259, 305, 331], "ζ = 3/4*": [19, 19, 38, 50, 50, 65, 69, 69, 77, 82, 82, 88, 93, 95, 95, 102, 102, 119, 223, 223, 260, 260, 306, 330], "ζ = 9/8*": [26, 26, 47, 47, 53, 66, 69, 69, 77, 82, 82, 84, 91, 95, 95, 102, 102, 115, 222, 222, 260, 260, 307, 329], "ζ = 3/2": [29, 29, 46, 46, 60, 64, 69, 69, 77, 82, 82, 82, 90, 95, 95, 102, 102, 114, 222, 222, 261, 261, 308, 329]}}, "density_of_states": {"bin_width_cm-1": 20, "percent_of_modes": [1, 6, 16, 20, 25, 8, 0, 0, 0, 0, 0, 6, 9, 2, 0, 8, 1]}, "mean_frequency_cm-1": 121, "mean_frequency_by_element_cm-1": {"Rb": 72, "Ag": 95, "P": 235}, "debye_temperature_of_the_mean_frequency_K": 233, "widest_gap_cm-1": 100, "branch_groups": [{"branches": 18, "range_cm-1": [0, 122], "kinetic_energy_percent": {"Rb": 50, "Ag": 45}}, {"branches": 4, "range_cm-1": [222, 275], "kinetic_energy_percent": {"P": 84, "Ag": 15}}, {"branches": 2, "range_cm-1": [302, 332], "kinetic_energy_percent": {"P": 84, "Ag": 16}}], "zero_point_energy_meV_per_atom": 22.6, "vibrational_free_energy_meV_per_atom": {"50 K": 21, "100 K": 13, "200 K": -17, "298 K": -57, "600 K": -226, "1000 K": -510}, "vibrational_entropy_J_per_K_mol_atoms": {"50 K": 9.2, "100 K": 20.5, "200 K": 35.2, "298 K": 44.6, "600 K": 61.6, "1000 K": 74.3}, "isochoric_heat_capacity_J_per_K_mol_atoms": {"50 K": 13.2, "100 K": 19.1, "200 K": 22.9, "298 K": 23.9, "600 K": 24.7, "1000 K": 24.8}, "isochoric_specific_heat_at_298_K_J_per_g_K": 0.298, "mean_on_site_force_constant_N_per_m": {"Rb": 30, "Ag": 84, "P": 112}, "rms_displacement_along_one_axis_at_298_K_Å": {"Rb": 0.165, "Ag": 0.136, "P": 0.132}, "rms_displacement_along_one_axis_at_0_K_Å": {"Rb": 0.056, "Ag": 0.047, "P": 0.056}, "rms_displacement_by_axis_at_298_K_Å": {"Rb": {"c": 0.158, "perpendicular to c": 0.168}, "Ag": {"c": 0.139, "perpendicular to c": 0.134}, "P": {"c": 0.119, "perpendicular to c": 0.137}}}, "ground_state": {"method": "r²SCAN+rVV10", "program": "dft", "energy_above_hull_meV_per_atom": 0, "magnetic_order": "none"}, "notes_on_the_results": {"notes": ["The zone's boundary is listed only where a wave doubles the cell. The softest mode there has 67% of its kinetic energy on Ag, 22% on Rb and 11% on P, and moves the atoms mostly perpendicular to c."]}, "run_times": {"this_property": ["r²SCAN+rVV10 single point (8 atoms, 128 k-points): 20 s on 4 vCPUs (Intel Xeon).", "r²SCAN+rVV10 single point, 31 runs: from 6 s (8 atoms, 128 k-points) to 27 s (16 atoms, 64 k-points) on 16 vCPUs, summing to 7.2 min.", "r²SCAN DFPT permittivity and Born charges with their ground state (8 atoms, 108 k-points, further k-points of its own for the field's response): 32 s on 16 vCPUs (Intel Xeon).", "phonopy, phonon spectrum and thermal properties from given force constants (8 atoms): 1 s on 4 vCPUs (AMD EPYC).", "phonopy, phonon density of states from given force constants (8 atoms): 1 s on 4 vCPUs (AMD EPYC).", "phonopy, phonon dispersion from given force constants (8 atoms): 1 s on 4 vCPUs (AMD EPYC).", "Together these used 2.1 vCPU-hours."]}}